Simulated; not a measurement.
{"series": "Ions by the loss of X from MoOClX, in the gas", "what_changes": "the ligand X", "about": "These values are gathered from the members' own records, and the series may have further members that aren't given here. A pair of members is compared in the methods that have both. The methods disagree on it if two put it in opposite orders, each by more than any stated margin, and it's otherwise too close to tell if one is within that margin. Signs are counted likewise. A percentage is null where the mean size is within the margin. Agreement between methods doesn't show that they're right.", "quantities": [{"quantity": "the threshold at 0 K of dissociative attachment, with the electron on what is lost, in eV", "methods_and_checks": ["A threshold is the least energy that an electron has to bring for the parts at rest, with no barrier or resonance calculated, and a negative one means that the step gives out energy. Single points in PySCF, in a triple-zeta basis with diffuse functions (quadruple zeta for CCSD(T)), on ωB97X-D3(BJ) structures, with a shared spin–orbit shift and, unless the value is vertical, zero-point energy. A member may never have been made. Each ion has the lowest form that any start reached. Other isomers weren't searched for, and may lie lower. Thresholds of attachment aren't checked against measurements."], "members": [{"member": "e⁻ + Mo(O)HCl → MoOCl + H⁻ (X = H)", "ωB97M-V": 2.18, "PBE0-D3(BJ)": 2.22, "r²SCAN-D4": 2.2, "B2GP-PLYP-D3(BJ)": 2.37, "CCSD(T)": 2.18}, {"member": "e⁻ + Mo(O)MeCl → MoOCl + CH3⁻ (X = Me)", "ωB97M-V": 2.76, "PBE0-D3(BJ)": 2.84, "r²SCAN-D4": 2.79, "B2GP-PLYP-D3(BJ)": 2.85, "CCSD(T)": 2.71}, {"member": "e⁻ + Mo(O)EtCl → MoOCl + C2H5⁻ (X = Et)", "note": "Mo(O)EtCl has 1 further Mo–C contact at a bonding distance (2.31 Å) and 1 further Mo–H contact at a bonding distance (1.81 Å). The methods disagree on the spin of Mo(O)EtCl: the triplet is lower in PBE0-D3(BJ) and r²SCAN-D4, by up to 0.09 eV. The relaxed Mo(O)EtCl is taken as the singlet in every method.", "ωB97M-V": 2.91, "PBE0-D3(BJ)": 2.88, "r²SCAN-D4": 2.84, "B2GP-PLYP-D3(BJ)": 3.07, "CCSD(T)": 2.92}, {"member": "e⁻ + MoOFCl → MoOCl + F⁻ (X = F)", "ωB97M-V": 2.31, "PBE0-D3(BJ)": 2.29, "r²SCAN-D4": 2.39, "B2GP-PLYP-D3(BJ)": 2.27, "CCSD(T)": 2.24}, {"member": "e⁻ + MoOClBr → MoOCl + Br⁻ (X = Br)", "ωB97M-V": 0.48, "PBE0-D3(BJ)": 0.53, "r²SCAN-D4": 0.54, "B2GP-PLYP-D3(BJ)": 0.65, "CCSD(T)": 0.48}, {"member": "e⁻ + MoOClI → MoOCl + I⁻ (X = I)", "ωB97M-V": 0.06, "PBE0-D3(BJ)": 0.13, "r²SCAN-D4": 0.12, "B2GP-PLYP-D3(BJ)": 0.31, "CCSD(T)": 0.09}, {"member": "e⁻ + MoOCl(NH2) → MoOCl + NH2⁻ (X = NH2, amido)", "note": "The singlet of MoOCl(NH2) lies too close to its triplet to be sure of its spin.", "ωB97M-V": 3.06, "PBE0-D3(BJ)": 3.11, "r²SCAN-D4": 3.09, "B2GP-PLYP-D3(BJ)": 3.1, "CCSD(T)": 2.96}, {"member": "e⁻ + MoOCl(NMe2) → MoOCl + NMe2⁻ (X = NMe2, dimethylamido)", "note": "The singlet of MoOCl(NMe2) lies too close to its triplet to be sure of its spin.", "ωB97M-V": 2.84, "PBE0-D3(BJ)": 2.87, "r²SCAN-D4": 2.85, "B2GP-PLYP-D3(BJ)": 3.02, "CCSD(T)": 2.89}, {"member": "e⁻ + MoOCl(NEtMe) → MoOCl + NEtMe⁻ (X = NEtMe, ethylmethylamido)", "note": "The singlet of MoOCl(NEtMe) lies too close to its triplet to be sure of its spin.", "ωB97M-V": 2.76, "PBE0-D3(BJ)": 2.8, "r²SCAN-D4": 2.78, "B2GP-PLYP-D3(BJ)": 2.94, "CCSD(T)": 2.81}, {"member": "e⁻ + MoOCl(NEt2) → MoOCl + NEt2⁻ (X = NEt2, diethylamido)", "note": "The singlet of MoOCl(NEt2) lies too close to its triplet to be sure of its spin.", "ωB97M-V": 2.67, "PBE0-D3(BJ)": 2.72, "r²SCAN-D4": 2.67, "B2GP-PLYP-D3(BJ)": 2.86}, {"member": "e⁻ + MoOCl(OH) → MoOCl + OH⁻ (X = OH, hydroxo)", "ωB97M-V": 2.86, "PBE0-D3(BJ)": 2.88, "r²SCAN-D4": 2.91, "B2GP-PLYP-D3(BJ)": 2.86, "CCSD(T)": 2.77}, {"member": "e⁻ + MoOCl(OMe) → MoOCl + OCH3⁻ (X = OMe, methoxo)", "ωB97M-V": 2.6, "PBE0-D3(BJ)": 2.58, "r²SCAN-D4": 2.61, "B2GP-PLYP-D3(BJ)": 2.71, "CCSD(T)": 2.6}, {"member": "e⁻ + MoOCl(OEt) → MoOCl + OEt⁻ (X = OEt, ethoxo)", "ωB97M-V": 2.52, "PBE0-D3(BJ)": 2.51, "r²SCAN-D4": 2.52, "B2GP-PLYP-D3(BJ)": 2.63, "CCSD(T)": 2.52}, {"member": "e⁻ + MoOCl(OiPr) → MoOCl + OiPr⁻ (X = OiPr, isopropoxo)", "ωB97M-V": 2.47, "PBE0-D3(BJ)": 2.46, "r²SCAN-D4": 2.46, "B2GP-PLYP-D3(BJ)": 2.58, "CCSD(T)": 2.47}, {"member": "e⁻ + MoOCl(OtBu) → MoOCl + OtBu⁻ (X = OtBu, tert-butoxo)", "ωB97M-V": 2.47, "PBE0-D3(BJ)": 2.48, "r²SCAN-D4": 2.47, "B2GP-PLYP-D3(BJ)": 2.6}], "agreement": {"margin": 0.05, "all methods": {"on_each_member's_sign": {"agree": 15, "disagree": 0}, "on_each_pair's_order": {"agree": 90, "disagree": 4, "too_close_to_tell": 11}}, "PBE0-D3(BJ) against ωB97M-V": {"on_each_member's_sign": {"agree": 15, "disagree": 0}, "on_each_pair's_order": {"agree": 95, "disagree": 0, "too_close_to_tell": 10}, "mean_difference": 0.0233, "mean_absolute_difference_as_percent_of_the_mean_size": 1.5, "mean_absolute_difference_in_changes_between_members_as_percent_of_their_mean_size": 5.1}, "r²SCAN-D4 against ωB97M-V": {"on_each_member's_sign": {"agree": 15, "disagree": 0}, "on_each_pair's_order": {"agree": 97, "disagree": 0, "too_close_to_tell": 8}, "mean_difference": 0.0193, "mean_absolute_difference_as_percent_of_the_mean_size": 1.3, "mean_absolute_difference_in_changes_between_members_as_percent_of_their_mean_size": 4.9}, "B2GP-PLYP-D3(BJ) against ωB97M-V": {"on_each_member's_sign": {"agree": 15, "disagree": 0}, "on_each_pair's_order": {"agree": 92, "disagree": 2, "too_close_to_tell": 11}, "mean_difference": 0.125, "mean_absolute_difference_as_percent_of_the_mean_size": 5.6, "mean_absolute_difference_in_changes_between_members_as_percent_of_their_mean_size": 10.9}, "CCSD(T) against ωB97M-V": {"on_each_member's_sign": {"agree": 13, "disagree": 0}, "on_each_pair's_order": {"agree": 71, "disagree": 0, "too_close_to_tell": 7}, "mean_difference": -0.0131, "mean_absolute_difference_as_percent_of_the_mean_size": 1.5, "mean_absolute_difference_in_changes_between_members_as_percent_of_their_mean_size": 6.2}}}, {"quantity": "the threshold at 0 K of dissociative ionisation, in eV", "methods_and_checks": ["A threshold is the least energy that an electron has to bring for the parts at rest, with no barrier or resonance calculated, and a negative one means that the step gives out energy. Single points in PySCF, in a triple-zeta basis with diffuse functions (quadruple zeta for CCSD(T)), on ωB97X-D3(BJ) structures, with a shared spin–orbit shift and, unless the value is vertical, zero-point energy. A member may never have been made. Each ion has the lowest form that any start reached. Other isomers weren't searched for, and may lie lower. The check that follows covers only the members that are marked as within it. On 16 measured thresholds of dissociative ionisation (of halomethanes, three hydrides and three carbonyls), ωB97M-V is off by a mean of 0.25 eV (2.1%), which passes the limit of 3% that was set beforehand, as do its trends."], "members": [{"member": "e⁻ + Mo(O)HCl → MoOCl⁺ + H + 2 e⁻ (X = H)", "ωB97M-V": 11.2, "PBE0-D3(BJ)": 11.14, "r²SCAN-D4": 11.24, "B2GP-PLYP-D3(BJ)": 11.09, "CCSD(T)": 11.24}, {"member": "e⁻ + Mo(O)MeCl → MoOCl⁺ + CH3 + 2 e⁻ (X = Me)", "ωB97M-V": 11.07, "PBE0-D3(BJ)": 11.09, "r²SCAN-D4": 11.03, "B2GP-PLYP-D3(BJ)": 11.01, "CCSD(T)": 11.11}, {"member": "e⁻ + Mo(O)EtCl → MoOCl⁺ + C2H5 + 2 e⁻ (X = Et)", "note": "Mo(O)EtCl has 1 further Mo–C contact at a bonding distance (2.31 Å) and 1 further Mo–H contact at a bonding distance (1.81 Å). The methods disagree on the spin of Mo(O)EtCl: the triplet is lower in PBE0-D3(BJ) and r²SCAN-D4, by up to 0.09 eV. The relaxed Mo(O)EtCl is taken as the singlet in every method.", "ωB97M-V": 10.92, "PBE0-D3(BJ)": 10.82, "r²SCAN-D4": 10.77, "B2GP-PLYP-D3(BJ)": 10.94, "CCSD(T)": 11.04}, {"member": "e⁻ + MoOFCl → MoOCl⁺ + F + 2 e⁻ (X = F)", "ωB97M-V": 13.9, "PBE0-D3(BJ)": 13.84, "r²SCAN-D4": 14.05, "B2GP-PLYP-D3(BJ)": 13.84, "CCSD(T)": 13.93}, {"member": "e⁻ + MoOClBr → MoOCl⁺ + Br + 2 e⁻ (X = Br)", "ωB97M-V": 11.97, "PBE0-D3(BJ)": 12.12, "r²SCAN-D4": 12.23, "B2GP-PLYP-D3(BJ)": 12.09, "CCSD(T)": 12.08}, {"member": "e⁻ + MoOClI → MoOCl⁺ + I + 2 e⁻ (X = I)", "ωB97M-V": 11.25, "PBE0-D3(BJ)": 11.43, "r²SCAN-D4": 11.49, "B2GP-PLYP-D3(BJ)": 11.44, "CCSD(T)": 11.37}, {"member": "e⁻ + MoOCl(NH2) → MoOCl⁺ + NH2 + 2 e⁻ (X = NH2, amido)", "note": "The singlet of MoOCl(NH2) lies too close to its triplet to be sure of its spin.", "ωB97M-V": 11.99, "PBE0-D3(BJ)": 11.98, "r²SCAN-D4": 11.99, "B2GP-PLYP-D3(BJ)": 11.95, "CCSD(T)": 12.03}, {"member": "e⁻ + MoOCl(NMe2) → MoOCl⁺ + NMe2 + 2 e⁻ (X = NMe2, dimethylamido)", "note": "The singlet of MoOCl(NMe2) lies too close to its triplet to be sure of its spin.", "ωB97M-V": 11.57, "PBE0-D3(BJ)": 11.6, "r²SCAN-D4": 11.62, "B2GP-PLYP-D3(BJ)": 11.7, "CCSD(T)": 11.75}, {"member": "e⁻ + MoOCl(NEtMe) → MoOCl⁺ + NEtMe + 2 e⁻ (X = NEtMe, ethylmethylamido)", "note": "The singlet of MoOCl(NEtMe) lies too close to its triplet to be sure of its spin.", "ωB97M-V": 11.59, "PBE0-D3(BJ)": 11.63, "r²SCAN-D4": 11.65, "B2GP-PLYP-D3(BJ)": 11.72, "CCSD(T)": 11.79}, {"member": "e⁻ + MoOCl(NEt2) → MoOCl⁺ + NEt2 + 2 e⁻ (X = NEt2, diethylamido)", "note": "The singlet of MoOCl(NEt2) lies too close to its triplet to be sure of its spin.", "ωB97M-V": 11.59, "PBE0-D3(BJ)": 11.63, "r²SCAN-D4": 11.64, "B2GP-PLYP-D3(BJ)": 11.74}, {"member": "e⁻ + MoOCl(OH) → MoOCl⁺ + OH + 2 e⁻ (X = OH, hydroxo)", "ωB97M-V": 12.83, "PBE0-D3(BJ)": 12.78, "r²SCAN-D4": 12.89, "B2GP-PLYP-D3(BJ)": 12.81, "CCSD(T)": 12.89}, {"member": "e⁻ + MoOCl(OMe) → MoOCl⁺ + OCH3 + 2 e⁻ (X = OMe, methoxo)", "ωB97M-V": 12.32, "PBE0-D3(BJ)": 12.28, "r²SCAN-D4": 12.36, "B2GP-PLYP-D3(BJ)": 12.42, "CCSD(T)": 12.48}, {"member": "e⁻ + MoOCl(OEt) → MoOCl⁺ + OEt + 2 e⁻ (X = OEt, ethoxo)", "note": "OEt keeps 1 imaginary mode, of up to 64i cm⁻¹, which pushing the atoms that way didn't remove.", "ωB97M-V": 12.33, "PBE0-D3(BJ)": 12.29, "r²SCAN-D4": 12.38, "B2GP-PLYP-D3(BJ)": 12.45, "CCSD(T)": 12.52}, {"member": "e⁻ + MoOCl(OiPr) → MoOCl⁺ + OiPr + 2 e⁻ (X = OiPr, isopropoxo)", "ωB97M-V": 12.45, "PBE0-D3(BJ)": 12.42, "r²SCAN-D4": 12.5, "B2GP-PLYP-D3(BJ)": 12.57, "CCSD(T)": 12.64}, {"member": "e⁻ + MoOCl(OtBu) → MoOCl⁺ + OtBu + 2 e⁻ (X = OtBu, tert-butoxo)", "ωB97M-V": 12.5, "PBE0-D3(BJ)": 12.47, "r²SCAN-D4": 12.55, "B2GP-PLYP-D3(BJ)": 12.64}], "agreement": {"margin": 0.05, "all methods": {"on_each_member's_sign": {"agree": 15, "disagree": 0}, "on_each_pair's_order": {"agree": 97, "disagree": 0, "too_close_to_tell": 8}}, "PBE0-D3(BJ) against ωB97M-V": {"on_each_member's_sign": {"agree": 15, "disagree": 0}, "on_each_pair's_order": {"agree": 97, "disagree": 0, "too_close_to_tell": 8}, "mean_difference": 0.00267, "mean_absolute_difference_as_percent_of_the_mean_size": 0.5, "mean_absolute_difference_in_changes_between_members_as_percent_of_their_mean_size": 9.5}, "r²SCAN-D4 against ωB97M-V": {"on_each_member's_sign": {"agree": 15, "disagree": 0}, "on_each_pair's_order": {"agree": 98, "disagree": 0, "too_close_to_tell": 7}, "mean_difference": 0.0607, "mean_absolute_difference_as_percent_of_the_mean_size": 0.7, "mean_absolute_difference_in_changes_between_members_as_percent_of_their_mean_size": 11.6}, "B2GP-PLYP-D3(BJ) against ωB97M-V": {"on_each_member's_sign": {"agree": 15, "disagree": 0}, "on_each_pair's_order": {"agree": 98, "disagree": 0, "too_close_to_tell": 7}, "mean_difference": 0.062, "mean_absolute_difference_as_percent_of_the_mean_size": 0.8, "mean_absolute_difference_in_changes_between_members_as_percent_of_their_mean_size": 12.2}, "CCSD(T) against ωB97M-V": {"on_each_member's_sign": {"agree": 13, "disagree": 0}, "on_each_pair's_order": {"agree": 74, "disagree": 0, "too_close_to_tell": 4}, "mean_difference": 0.114, "mean_absolute_difference_as_percent_of_the_mean_size": 1.0, "mean_absolute_difference_in_changes_between_members_as_percent_of_their_mean_size": 8.1}}}, {"quantity": "the threshold at 0 K of dissociative attachment, with the electron on what remains, in eV", "methods_and_checks": ["A threshold is the least energy that an electron has to bring for the parts at rest, with no barrier or resonance calculated, and a negative one means that the step gives out energy. Single points in PySCF, in a triple-zeta basis with diffuse functions (quadruple zeta for CCSD(T)), on ωB97X-D3(BJ) structures, with a shared spin–orbit shift and, unless the value is vertical, zero-point energy. A member may never have been made. Each ion has the lowest form that any start reached. Other isomers weren't searched for, and may lie lower. Thresholds of attachment aren't checked against measurements."], "members": [{"member": "e⁻ + Mo(O)HCl → MoOCl⁻ + H (X = H)", "note": "The methods disagree on the spin of MoOCl⁻: the quintet is lower in PBE0-D3(BJ) and r²SCAN-D4, by up to 0.12 eV. The relaxed MoOCl⁻ is taken as the triplet in every method.", "ωB97M-V": 1.41, "PBE0-D3(BJ)": 1.52, "r²SCAN-D4": 1.61, "B2GP-PLYP-D3(BJ)": 1.43, "CCSD(T)": 1.39}, {"member": "e⁻ + Mo(O)MeCl → MoOCl⁻ + CH3 (X = Me)", "note": "The methods disagree on the spin of MoOCl⁻: the quintet is lower in PBE0-D3(BJ) and r²SCAN-D4, by up to 0.12 eV. The relaxed MoOCl⁻ is taken as the triplet in every method.", "ωB97M-V": 1.29, "PBE0-D3(BJ)": 1.47, "r²SCAN-D4": 1.4, "B2GP-PLYP-D3(BJ)": 1.35, "CCSD(T)": 1.25}, {"member": "e⁻ + Mo(O)EtCl → MoOCl⁻ + C2H5 (X = Et)", "note": "Mo(O)EtCl has 1 further Mo–C contact at a bonding distance (2.31 Å) and 1 further Mo–H contact at a bonding distance (1.81 Å). The methods disagree on the spin of Mo(O)EtCl: the triplet is lower in PBE0-D3(BJ) and r²SCAN-D4, by up to 0.09 eV. The relaxed Mo(O)EtCl is taken as the singlet in every method. The methods disagree on the spin of MoOCl⁻: the quintet is lower in PBE0-D3(BJ) and r²SCAN-D4, by up to 0.12 eV. The relaxed MoOCl⁻ is taken as the triplet in every method.", "ωB97M-V": 1.13, "PBE0-D3(BJ)": 1.2, "r²SCAN-D4": 1.14, "B2GP-PLYP-D3(BJ)": 1.28, "CCSD(T)": 1.19}, {"member": "e⁻ + MoOFCl → MoOCl⁻ + F (X = F)", "note": "The methods disagree on the spin of MoOCl⁻: the quintet is lower in PBE0-D3(BJ) and r²SCAN-D4, by up to 0.12 eV. The relaxed MoOCl⁻ is taken as the triplet in every method.", "ωB97M-V": 4.12, "PBE0-D3(BJ)": 4.22, "r²SCAN-D4": 4.42, "B2GP-PLYP-D3(BJ)": 4.18, "CCSD(T)": 4.08}, {"member": "e⁻ + MoOClBr → MoOCl⁻ + Br (X = Br)", "note": "The methods disagree on the spin of MoOCl⁻: the quintet is lower in PBE0-D3(BJ) and r²SCAN-D4, by up to 0.12 eV. The relaxed MoOCl⁻ is taken as the triplet in every method.", "ωB97M-V": 2.19, "PBE0-D3(BJ)": 2.5, "r²SCAN-D4": 2.6, "B2GP-PLYP-D3(BJ)": 2.43, "CCSD(T)": 2.23}, {"member": "e⁻ + MoOClI → MoOCl⁻ + I (X = I)", "note": "The methods disagree on the spin of MoOCl⁻: the quintet is lower in PBE0-D3(BJ) and r²SCAN-D4, by up to 0.12 eV. The relaxed MoOCl⁻ is taken as the triplet in every method.", "ωB97M-V": 1.46, "PBE0-D3(BJ)": 1.81, "r²SCAN-D4": 1.86, "B2GP-PLYP-D3(BJ)": 1.78, "CCSD(T)": 1.52}, {"member": "e⁻ + MoOCl(NH2) → MoOCl⁻ + NH2 (X = NH2, amido)", "note": "The methods disagree on the spin of MoOCl⁻: the quintet is lower in PBE0-D3(BJ) and r²SCAN-D4, by up to 0.12 eV. The relaxed MoOCl⁻ is taken as the triplet in every method. The singlet of MoOCl(NH2) lies too close to its triplet to be sure of its spin.", "ωB97M-V": 2.2, "PBE0-D3(BJ)": 2.36, "r²SCAN-D4": 2.36, "B2GP-PLYP-D3(BJ)": 2.29, "CCSD(T)": 2.17}, {"member": "e⁻ + MoOCl(NMe2) → MoOCl⁻ + NMe2 (X = NMe2, dimethylamido)", "note": "The methods disagree on the spin of MoOCl⁻: the quintet is lower in PBE0-D3(BJ) and r²SCAN-D4, by up to 0.12 eV. The relaxed MoOCl⁻ is taken as the triplet in every method. The singlet of MoOCl(NMe2) lies too close to its triplet to be sure of its spin.", "ωB97M-V": 1.78, "PBE0-D3(BJ)": 1.98, "r²SCAN-D4": 1.99, "B2GP-PLYP-D3(BJ)": 2.04, "CCSD(T)": 1.89}, {"member": "e⁻ + MoOCl(NEtMe) → MoOCl⁻ + NEtMe (X = NEtMe, ethylmethylamido)", "note": "The methods disagree on the spin of MoOCl⁻: the quintet is lower in PBE0-D3(BJ) and r²SCAN-D4, by up to 0.12 eV. The relaxed MoOCl⁻ is taken as the triplet in every method. The singlet of MoOCl(NEtMe) lies too close to its triplet to be sure of its spin.", "ωB97M-V": 1.8, "PBE0-D3(BJ)": 2.01, "r²SCAN-D4": 2.01, "B2GP-PLYP-D3(BJ)": 2.06, "CCSD(T)": 1.93}, {"member": "e⁻ + MoOCl(NEt2) → MoOCl⁻ + NEt2 (X = NEt2, diethylamido)", "note": "The methods disagree on the spin of MoOCl⁻: the quintet is lower in PBE0-D3(BJ) and r²SCAN-D4, by up to 0.12 eV. The relaxed MoOCl⁻ is taken as the triplet in every method. The singlet of MoOCl(NEt2) lies too close to its triplet to be sure of its spin.", "ωB97M-V": 1.81, "PBE0-D3(BJ)": 2.01, "r²SCAN-D4": 2.0, "B2GP-PLYP-D3(BJ)": 2.08}, {"member": "e⁻ + MoOCl(OH) → MoOCl⁻ + OH (X = OH, hydroxo)", "note": "The methods disagree on the spin of MoOCl⁻: the quintet is lower in PBE0-D3(BJ) and r²SCAN-D4, by up to 0.12 eV. The relaxed MoOCl⁻ is taken as the triplet in every method.", "ωB97M-V": 3.04, "PBE0-D3(BJ)": 3.16, "r²SCAN-D4": 3.26, "B2GP-PLYP-D3(BJ)": 3.15, "CCSD(T)": 3.04}, {"member": "e⁻ + MoOCl(OMe) → MoOCl⁻ + OCH3 (X = OMe, methoxo)", "note": "The methods disagree on the spin of MoOCl⁻: the quintet is lower in PBE0-D3(BJ) and r²SCAN-D4, by up to 0.12 eV. The relaxed MoOCl⁻ is taken as the triplet in every method.", "ωB97M-V": 2.53, "PBE0-D3(BJ)": 2.66, "r²SCAN-D4": 2.73, "B2GP-PLYP-D3(BJ)": 2.76, "CCSD(T)": 2.63}, {"member": "e⁻ + MoOCl(OEt) → MoOCl⁻ + OEt (X = OEt, ethoxo)", "note": "The methods disagree on the spin of MoOCl⁻: the quintet is lower in PBE0-D3(BJ) and r²SCAN-D4, by up to 0.12 eV. The relaxed MoOCl⁻ is taken as the triplet in every method. OEt keeps 1 imaginary mode, of up to 64i cm⁻¹, which pushing the atoms that way didn't remove.", "ωB97M-V": 2.54, "PBE0-D3(BJ)": 2.67, "r²SCAN-D4": 2.75, "B2GP-PLYP-D3(BJ)": 2.79, "CCSD(T)": 2.67}, {"member": "e⁻ + MoOCl(OiPr) → MoOCl⁻ + OiPr (X = OiPr, isopropoxo)", "note": "The methods disagree on the spin of MoOCl⁻: the quintet is lower in PBE0-D3(BJ) and r²SCAN-D4, by up to 0.12 eV. The relaxed MoOCl⁻ is taken as the triplet in every method.", "ωB97M-V": 2.66, "PBE0-D3(BJ)": 2.8, "r²SCAN-D4": 2.87, "B2GP-PLYP-D3(BJ)": 2.91, "CCSD(T)": 2.79}, {"member": "e⁻ + MoOCl(OtBu) → MoOCl⁻ + OtBu (X = OtBu, tert-butoxo)", "note": "The methods disagree on the spin of MoOCl⁻: the quintet is lower in PBE0-D3(BJ) and r²SCAN-D4, by up to 0.12 eV. The relaxed MoOCl⁻ is taken as the triplet in every method.", "ωB97M-V": 2.71, "PBE0-D3(BJ)": 2.85, "r²SCAN-D4": 2.91, "B2GP-PLYP-D3(BJ)": 2.98}], "agreement": {"margin": 0.05, "all methods": {"on_each_member's_sign": {"agree": 15, "disagree": 0}, "on_each_pair's_order": {"agree": 97, "disagree": 0, "too_close_to_tell": 8}}, "PBE0-D3(BJ) against ωB97M-V": {"on_each_member's_sign": {"agree": 15, "disagree": 0}, "on_each_pair's_order": {"agree": 97, "disagree": 0, "too_close_to_tell": 8}, "mean_difference": 0.17, "mean_absolute_difference_as_percent_of_the_mean_size": 7.8, "mean_absolute_difference_in_changes_between_members_as_percent_of_their_mean_size": 9.3}, "r²SCAN-D4 against ωB97M-V": {"on_each_member's_sign": {"agree": 15, "disagree": 0}, "on_each_pair's_order": {"agree": 98, "disagree": 0, "too_close_to_tell": 7}, "mean_difference": 0.216, "mean_absolute_difference_as_percent_of_the_mean_size": 9.9, "mean_absolute_difference_in_changes_between_members_as_percent_of_their_mean_size": 11.6}, "B2GP-PLYP-D3(BJ) against ωB97M-V": {"on_each_member's_sign": {"agree": 15, "disagree": 0}, "on_each_pair's_order": {"agree": 98, "disagree": 0, "too_close_to_tell": 7}, "mean_difference": 0.189, "mean_absolute_difference_as_percent_of_the_mean_size": 8.7, "mean_absolute_difference_in_changes_between_members_as_percent_of_their_mean_size": 12.3}, "CCSD(T) against ωB97M-V": {"on_each_member's_sign": {"agree": 13, "disagree": 0}, "on_each_pair's_order": {"agree": 74, "disagree": 0, "too_close_to_tell": 4}, "mean_difference": 0.0485, "mean_absolute_difference_as_percent_of_the_mean_size": 3.2, "mean_absolute_difference_in_changes_between_members_as_percent_of_their_mean_size": 8.5}}}]}